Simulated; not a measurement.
{"formula": "Sb2Te3", "space_group": "R-3m", "property": "the optical frequencies, with the atoms that move in each", "method": {"name": "lattice dynamics at Γ, starting from the crystal as relaxed in rVV10", "program": "VASP 6.6.1", "run_in": "rVV10", "as_run": ["VASP calculated the vibrations at Γ from displacements in rVV10, for the relaxed crystal."], "in_general": "The harmonic frequencies at the zone centre of the primitive cell are calculated in the ground state's own method and magnetic order, for a metal or an insulator. They leave out the longitudinal shift, anharmonicity and the rest of the zone, so they can't show that a crystal is stable. Against 15 or more crystals' measurements, r²SCAN's and HSE06's highest frequency was typically 2 or 3% off, more if soft. Our DFT code gives the force constants, or VASP the forces on displaced atoms, from which our own scripts take them. The scripts impose the crystal's symmetry and the acoustic sum rule, and find the modes."}, "notes": ["VASP calculated the vibrations at Γ from displacements in rVV10, for the relaxed crystal."], "structure": {"cell": {"a": 4.395, "c": 30.809}, "sites": [["Sb", "6c", 0, 0, 0.3989], ["Te", "3a", 0, 0, 0], ["Te", "6c", 0, 0, 0.2119]], "relaxed_in": "rVV10", "starting_structure": "a measured one from the Crystallography Open Database"}, "values": {"lowest_optical_vibration_at_Γ_in_cm⁻¹": 45, "highest_vibration_at_Γ_without_the_longitudinal_shift_in_cm⁻¹": 156}, "notes_on_the_results": {"notes": ["Optical vibrations at Γ in cm⁻¹, each with the element that has the largest share of its kinetic energy: 45 (×2, 58% Sb), 53 (×2, 58% Sb), 68 (63% Te), 94 (×2, 97% Te), 100 (94% Te), 108 (×2, 58% Te), 137 (55% Sb), 156 (63% Sb).", "Each element's frequency in cm⁻¹, if one of its atoms moved in every primitive cell, all in step, with the other atoms held, as a root mean square over sites and directions: Sb 85 and Te 84. The root mean square of all the frequencies at Γ, with the three acoustic ones as zero, is 85 cm⁻¹."]}, "run_times": {"this_calculation": ["VASP, rVV10 forces in one displaced cell for Γ phonons, 5 runs (5 atoms, 675 k-points): 2.3 to 4.1 min each on 16 vCPUs, summing to 16 min."]}}